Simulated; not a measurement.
{"formula": "BeSiAsP", "space_group": "I2_12_12_1", "property": "point defect", "of": {"defect": "P vacancy"}, "method": {"name": "HSE06 supercell at one k-point, with the atoms held where r²SCAN left them after a search in PBEsol, and corrected for its size", "program": "VASP 6.6.1, with our DFT code for the band gap and the permittivities, and pydefect 0.10.1 for the correction", "known_error": "Seven anion vacancies' levels were 0.5 eV from measured ones on average."}, "notes": ["Charges from +3 to −1 were calculated, in a supercell of 48 atoms whose images lie 9.8 Å apart. There, at one mean-value k-point, away from Γ, VASP relaxed twelve defect structures with PBEsol, and then, with r²SCAN, the best at each charge that the defect held. A relaxation stops, often at its first step in the second functional, once it is predicted to gain under 4 meV more in the first or 8 meV in the second, and that gain is counted. One that runs out of steps may have up to 50 meV left. The size correction (after Kumagai and Oba) uses a static permittivity of 10.1 to 10.5 by axis.", "The remaining notes are on the crystal's structure and ground state.", "The gap in r²SCAN is typically 20 to 30% too narrow, by our tests."], "caution": "Some of these results are doubtful; see the notes after them.", "structure": {"cell": {"a": 5.221, "b": 5.233, "c": 10.416}, "sites": [["Be", "4c", 0, 0.25, 0.119], ["Si", "4c", 0, 0.25, 0.6213], ["As", "4a", 0.7692, 0, 0.25], ["P", "4b", 0.25, 0.0107, 0]], "relaxed_in": "r²SCAN", "starting_structure": "a calculated one from the Open Quantum Materials Database"}, "values": {"host_band_gap_eV": 1.53, "stable_charges": [1, 0, -1], "transition_levels": [{"charges": "+1/0", "above_valence_band_eV": 0.88, "below_conduction_band_eV": 0.65}, {"charges": "0/-1", "above_valence_band_eV": 1.37, "below_conduction_band_eV": 0.15}]}, "ground_state": {"method": "r²SCAN", "program": "our DFT code", "energy_above_hull_meV_per_atom": 8, "magnetic_order": "none"}, "notes_on_the_results": {"notes": ["VASP then ran HSE06 on three of the defect's structures and on the perfect cell, with the atoms held. Those are the states that were stable in r²SCAN or might become so, and the hybrid hasn't tested any other charge. The valence-band top is the perfect cell's highest level, moved by r²SCAN's step from its k-point to the true top, and the gap of 1.5 eV is HSE06's by our DFT code.", "As the Fermi level rises through the gap, the defect's charge goes from +1 to 0, then −1. (+1/0) lies 0.88 eV above the valence-band top and 0.65 eV below the conduction-band bottom. (0/−1) lies 1.37 eV above the valence-band top and 0.15 eV below the conduction-band bottom.", "Counting from the valence-band top, the study from r²SCAN's energies, in the same gap, has (+1/0) at 0.86 eV; (0/−1) at 1.44 eV.", "At a charge of +1, its 2 nearest Be (at first 2.19 Å away) move about 0.4 Å outwards, and its 2 nearest Si (at first 2.27 Å away) move about 0.2 Å inwards. At a charge of 0, with one unpaired electron and 54% of the atoms' spin on two Si, its 2 nearest Be (at first 2.19 Å away) move about 0.3 Å outwards, and its 2 nearest Si (at first 2.27 Å away) move about 0.2 Å inwards. At a charge of −1, its 2 nearest Be (at first 2.19 Å away) move about 0.05 Å inwards, and its 2 nearest Si (at first 2.27 Å away) move about 0.3 Å inwards.", "Another form of this crystal is 5 meV per atom lower, so this one may be unstable to a distortion that this supercell can't hold."]}, "run_times": {"this_property": ["Our DFT code, r²SCAN single point (8 atoms, 72 k-points): 6 s on 4 vCPUs (AMD EPYC).", "Our DFT code, HSE06 single point with band energies, 2 runs (8 atoms, 5×5×5 k-mesh): 47 s (bands at 2 k-points) and 49 s (bands at 1 k-point) on 16 vCPUs (AMD EPYC).", "Our DFT code, r²SCAN single point with band energies (8 atoms, 128 k-points, bands at 4 k-points): 9 s on 4 vCPUs (AMD EPYC).", "Our DFT code, r²SCAN DFPT Γ-point phonons, permittivity and Born charges with their ground state (8 atoms, 144 k-points, 9×9×9 k-mesh for the density and further k-points of its own for the field's response): 36 s on 16 vCPUs (AMD EPYC).", "pydefect, finite-size charge corrections, 13 runs: 2 s each on 4 vCPUs (AMD EPYC), summing to 26 s.", "Its runs, timed or not, include those on the perfect crystal, and the semilocal search for the defect's structures."]}}